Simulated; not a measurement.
{"material": "amorphous Si₃₇B₃₄P₂₉ oxide", "nominal_atomic_percent": {"B": 11.43, "O": 66.39, "P": 9.75, "Si": 12.44}, "how_its_cells_were_made": "The learned potential PET-MAD-S 1.6 cooled 6 melts of about 102 atoms (starting temperature 3800 to 4500 K) at 100 to 120 K/ps, with its pressure corrected to DFT's, to 45% of their starting temperature, and then to 300 K in a few ps. VASP, in r²SCAN+rVV10 without spin, then relaxed each glass's atoms and volume at 0 K. Springs kept the hot anions from pairing. So fast a quench leaves more disorder than a real glass has, and the composition may really crystallise or unmix.", "cells": 6, "density": {"method": "The volume that VASP's r²SCAN+rVV10 gave after the learned potential's quench.", "known_error": "It was 4% from the measured density (root mean square) in 45 oxide glasses and dense films.", "g_per_cm3": 2.29}, "thermal_conductivity": {"method": "Calculated by the harmonic theory of Allen and Feldman, in r²SCAN+rVV10 without spin, by our plane-wave PAW DFT code. That relaxed each cell's atoms again at its volume, to 0.003 eV/Å, and found its force constants by perturbation theory, at 500 eV and Γ. They were interpolated to 4×4×4 wavevectors, with the long-ranged forces of the Born charges. A mode's diffusivity sums its couplings to the others by the heat flux, and we gave that sum's delta function a Gaussian's standard deviation of 1.6 to 1.7 meV, which is four spacings of the lower half of the modes. The modes have Bose–Einstein statistics, and the structure is frozen at every temperature. Anharmonicity, the long free paths of sound waves, any electrons' heat and a film's interfaces are left out.", "known_error": "It usually reads low, and it failed its check on films. For about 55 bulk oxide glasses at room temperature, it gave a median 0.8 of the measured value, and 0.65 to 1.1 for eight in ten. About a quarter of those were measured as diffusivities, which we multiplied by our own heat capacities. For 19 oxide and nitride films the median was 0.8 too, but that range was 0.5 to 1.6, and it predicted the changes between one laboratory's films no better than assuming none. In–Zn and In–Ga–Zn oxides read 0.45 to 0.75, and no oxide of Hf or Zr could be checked. Other temperatures are nearly unchecked, and the cold values can be much lower still, as Si₃N₄'s was at 100 K.", "numerical_tests": "In tests on three to fourteen oxide cells each, other k-points, a higher cutoff or HSE06 moved the value at 300 K by under 2%. Twice the atoms moved Al₂O₃'s by 2%, and SiO₂'s by −1 ± 8%. VASP's force constants, with our own sum, agreed within 3% in two cells.", "cautions": ["Some of these results are doubtful; see the notes after them."], "at_300_k_w_per_m_k": 0.741, "its_standard_error_over_the_cells": 0.02, "by_cell_at_300_k_w_per_m_k": {"1": 0.778, "2": 0.766, "3": 0.682, "4": 0.735, "5": 0.685, "6": 0.798}, "thermal_diffusivity_at_300_k_mm2_per_s": 0.423, "by_temperature_w_per_m_k": {"100 K": 0.369, "150 K": 0.506, "200 K": 0.606, "250 K": 0.682, "300 K": 0.741, "400 K": 0.825, "500 K": 0.882, "600 K": 0.92}, "notes_on_the_results": {"cautions": ["In cell 3, some interpolated modes away from Γ are imaginary, and are left out."]}}, "minimum_thermal_conductivity": {"method": "Cahill and Pohl's formula, for comparison, with the speeds of sound from Voigt's averages of VASP's r²SCAN+rVV10 elastic constants. For those a learned potential proposed how the ions follow a strain.", "known_error": "For about 75 oxides and nitrides, the value at 300 K was a median 1.0 times the measured one, and 0.7 to 1.6 for eight in ten. Such cells' Young's moduli average about a fifth under the measured ones, so the speeds are probably a tenth low.", "longitudinal_and_transverse_speeds_km_per_s": [5.0, 3.02], "at_300_k_w_per_m_k": 0.98, "at_high_temperature_w_per_m_k": 1.1}, "thermodynamics": {"method": "Our harmonic sums over the same r²SCAN+rVV10 modes of our DFT code, at constant volume.", "known_error": "They weren't checked against measurements. They leave out anharmonicity, expansion, the glass transition and the configurational entropy.", "heat_capacity_j_per_g_k": {"100 K": 0.277, "150 K": 0.426, "200 K": 0.556, "250 K": 0.667, "300 K": 0.763, "400 K": 0.914, "500 K": 1.02, "600 K": 1.1}, "vibrational_entropy_at_300_k_j_per_k_and_mole_of_atoms": 13.7, "zero_point_energy_mev_per_atom": 113.0}, "vibrations": {"method": "Our sums over the same harmonic r²SCAN+rVV10 modes and Allen–Feldman diffusivities of our DFT code, with the cells pooled. A participation ratio is 1 where all atoms share a mode's energy equally.", "known_error": "They weren't checked against measurements. In four cells of various glasses, VASP's wavenumbers agreed within about 5 cm⁻¹ (root mean square). So small a cell describes the lowest band poorly, and overstates a localised mode's participation ratio.", "columns": ["per cent of the modes", "their mean diffusivity in mm²/s", "per cent of the conductivity at 300 K", "their mean participation ratio at Γ", "per cent of the infrared intensity at Γ, by the Born charges of every cell"], "by_wavenumber_per_cm": {"0 to 100": [7.0, 0.727, 21.2, 0.45, 0.1], "100 to 200": [10.7, 0.579, 25.0, 0.45, 0.2], "200 to 300": [9.8, 0.485, 17.9, 0.43, 0.5], "300 to 400": [10.6, 0.389, 13.7, 0.44, 2.2], "400 to 500": [10.9, 0.287, 9.1, 0.44, 7.0], "500 to 600": [7.5, 0.232, 4.3, 0.37, 5.0], "600 to 700": [6.7, 0.236, 3.1, 0.26, 4.0], "700 to 800": [5.7, 0.267, 2.4, 0.29, 3.8], "800 to 900": [4.2, 0.139, 0.7, 0.19, 4.6], "900 to 1000": [4.8, 0.128, 0.6, 0.16, 12.6], "1000 to 1100": [5.6, 0.177, 0.7, 0.18, 19.4], "1100 to 1200": [5.8, 0.228, 0.7, 0.19, 14.3], "1200 to 1300": [3.2, 0.176, 0.2, 0.13, 6.4], "1300 to 1400": [4.6, 0.175, 0.2, 0.11, 11.5], "1400 to 1500": [1.9, 0.185, 0.1, 0.07, 5.5], "1500 to 1600": [0.9, 0.121, 0.0, 0.05, 2.7], "1600 to 1700": [0.1, 0.09, 0.0, 0.02, 0.2]}}, "dielectric_response": {"method": "Perturbation theory in r²SCAN+rVV10 by our DFT code, on a shifted 2×2×2 mesh, with the ions' part from the harmonic modes at Γ. One soft mode can dominate that part in a cell, so these are medians over every cell.", "known_error": "These weren't themselves checked against measurements. In 356 oxide cells both constants were a median 2% above those of a method in VASP, whose static constant erred by about 25% against measured oxides. That one was 1.6 to 1.8 times too high for five of nine films with much La or Zr, and only 0.4 to 0.6 of the four highest measured constants, those of Nb₂O₅, SrTa₂O₆, LaLuO₃ and a bismuth borate.", "electronic_dielectric_constant": 2.25, "static_dielectric_constant": 4.21, "mean_born_charges_e": {"B": 2.41, "O": -1.55, "P": 3.49, "Si": 3.34}}, "run_times": ["r²SCAN+rVV10 relaxation, perturbation theory with a field and Allen–Feldman sums in our DFT code, 6 runs (98 to 104 atoms): 362 to 676 s each on 16 vCPUs (AMD EPYC, Intel Xeon)."]}